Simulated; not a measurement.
{"formula": "Gd5V2O12", "space_group": "C2", "property": "refractive index and optical absorption", "method": {"name": "r²SCAN+U by independent particles, moved to HSE06's gap, without excitons, local fields, phonons or spin–orbit coupling", "program": "dft", "known_error": "We have no test on magnets, and in our tests on 54 other crystals with direct gaps over 1.2 eV, it missed the refractive index measured below the gap by 3% on average."}, "notes": ["In a magnet one shift for all transitions is crude, and those within an ion's own shell, which colour many such crystals, are missing. r²SCAN+U misplaces the f levels of Gd, so the transitions from or to them are unreliable.", "The onsets share the error of HSE06's gap. In our tests on 44 magnetic insulators of 3d metals, HSE06 missed the measured gap, mostly an edge of absorption, by 0.7 eV on average, and was usually too wide.", "Coordinates of k are in the reciprocal axes of the conventional cell.", "The remaining notes are on the crystal's structure and ground state.", "In our tests on oxides, the gap in r²SCAN with a U missed measured ones by 0.5 eV on average, and was about as often too wide as too narrow.", "r²SCAN+U can choose the wrong magnetic order, or give one to a crystal that really has none."], "caution": "The crystal's structure or ground state is in some doubt; see the notes after the results.", "values": {"refractive_index_at_long_wavelengths": 2.13, "electronic_permittivity": 4.52, "refractive_index_at_589_nm": 2.2, "refractive_index_at_589_nm_by_polarisation": {"along c": 2.11, "along b": 2.2, "perpendicular to the bc plane": 2.28}, "birefringence_at_long_wavelengths": 0.144, "birefringence_at_589_nm": 0.169, "abbe_number": 18, "onset_of_direct_absorption_at_1_per_μm_eV": 2.93, "onset_above_band_gap_eV": 0.19, "onset_of_direct_absorption_at_10_per_μm_eV": 3.01, "direct_absorption_at_589_nm_per_μm": 0, "efficiency_of_an_ideal_solar_cell_0.5_μm_thick_by_direct_absorption_percent": 2.9}, "structure": {"cell": {"a": 12.257, "b": 5.861, "c": 7.372, "beta": 107.47}, "sites": [["Gd", "2a", 0, 0, 0], ["Gd", "4c", 0.1906, 0.5014, 0.3321], ["Gd", "4c", 0.1925, 0.5026, 0.8575], ["V", "2b", 0, 0.2664, 0.5], ["V", "2b", 0, 0.793, 0.5], ["O", "4c", 0.0003, 0.5059, 0.3245], ["O", "4c", 0.0011, 0.9885, 0.6803], ["O", "4c", 0.1535, 0.251, 0.0773], ["O", "4c", 0.1544, 0.7509, 0.078], ["O", "4c", 0.1563, 0.7408, 0.577], ["O", "4c", 0.1563, 0.2549, 0.5768]], "relaxed_in": "r²SCAN+U (U = 1 eV on V)", "starting_structure": "a guess, made by putting other elements into another crystal's structure, and relaxing or resizing it with learned potentials"}, "ground_state": {"method": "r²SCAN+U", "program": "dft", "energy_above_hull_meV_per_atom": 8, "magnetic_order": "ferrimagnetic", "kind_of_order_is_decided_in_this_method": false}, "notes_on_the_results": {"notes": ["Every transition is moved up by 1.42 eV, which makes the least direct gap 2.92 eV, as in HSE06. The band gap in HSE06 is 2.74 eV, and without a phonon or the flip of a spin nothing is absorbed between the two.", "The transition across r²SCAN+U's least direct gap, at the zone-boundary point k = (0.5, 0.5, −0.5), is forbidden or nearly so: its Kane energy 2|p|²/m is under 0.01 eV. No transition at that point up to 3.0 eV higher has a mean Kane energy of 1 eV. But absorption is strong just above that gap, so the transition across the least direct gap doesn't describe the edge.", "Some polarisation reaches 1 per μm at 2.92 eV, and each has done so by 3.18 eV. But they don't all reach it at once until 4.00 eV.", "Up to 10 eV, the mean ε₂, smoothed, has peaks of 0.79 at 3.0 eV, 3.6 at 4.7 eV and 4.7 at 8.7 eV.", "Sunlight (AM1.5G) offers 3.6 mA/cm² above the band gap of 2.74 eV, of which a film 500 nm thick on a mirror, with no reflection at its front, absorbs 1.3 by direct transitions. With only the radiative loss of a perfect absorber with that gap, a film's efficiency would be 2.9%.", "The remaining notes are on the crystal's structure and ground state.", "The magnetic order is undecided, since the lowest states are too close to rank with confidence."]}, "run_times": {"this_property": ["HSE06 single point with band energies (19 atoms, 30 k-points, bands at 2 k-points, spin-polarised): 77 s on 16 vCPUs (AMD EPYC).", "r²SCAN+U single point with independent-particle optics, 2 runs (19 atoms, 180 k-points, spin-polarised): 2.3 min (1 k-point for the optics, 97 empty bands) and 14 min (126 empty bands) on 16 vCPUs (AMD EPYC).", "Together these used 4.7 vCPU-hours."]}}